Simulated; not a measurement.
{"series": "Core levels after adsorption of oxidants on bare CoSi₂(111), ending in a Si–Co–Si trilayer", "what_changes": "the oxidant", "about": "These values are gathered from the members' own records, and the series may have further members that aren't given here. A pair of members is compared in the methods that have both. The methods disagree on it if two put it in opposite orders, each by more than any stated margin, and it's otherwise too close to tell if one is within that margin. Signs are counted likewise. A percentage is null where the mean size is within the margin. Agreement between methods doesn't show that they're right.", "quantities": [{"quantity": "O 1s binding energy from the Fermi level, in eV", "methods_and_checks": ["Plane-wave PAW DFT in VASP 6.6.1, as the difference of total energies with and without a core hole, corrected on a surface for the hole's periodic images. Each functional takes the same structure, which r²SCAN+rVV10 in our DFT code relaxed, mostly from a learned potential's proposal. Each element's binding energies are tied to one measured line, so the functionals' agreement on their size shows little, and it's their changes between members that test them. The runs have a frozen core, and on our test molecules r²SCAN's 2p shifts of Al, Si, P and S were on average 6 to 7% larger than all-electron PySCF's, by up to 0.6 eV, and some metals' were off by as large a share or more. A small shift whose initial- and final-state parts nearly cancel can be off by a larger one. A member with unlike atoms of an element gives the sort that its note names. Unless the quantity names an element, that atom can be of another element from one member to the next, as the one that binds comes first. Outside metals each face has its own zero, its vacuum level, so a change of binding energy between faces includes that of their potentials, and spectra wouldn't show it as it stands. Members can differ in their site and coverage, and their own records have the known errors."], "members": [{"member": "H2O", "note": "1s of O in H2O, bonded to 2 H, and to Si of the surface; its sort is unchecked against measurements", "r²SCAN": 534.11, "RPBE": 534.02, "PBEsol": 534.01}, {"member": "O2", "note": "1s of O in O2, bonded to O, and to Si of the surface; its sort is unchecked against measurements", "r²SCAN": 530.78, "RPBE": 530.76, "PBEsol": 530.9}, {"member": "O3", "note": "1s of O in O3, bonded to O, and to Si and Co of the surface; its sort is unchecked against measurements", "r²SCAN": 531.83, "RPBE": 531.76, "PBEsol": 531.93}, {"member": "N2O", "note": "1s of O in N2O, bonded to N, and to Si of the surface; its sort is unchecked against measurements", "r²SCAN": 531.36, "RPBE": 531.38, "PBEsol": 531.54}, {"member": "CO2", "note": "1s of O in CO2, bonded to C, and to Si of the surface; its sort is unchecked against measurements", "r²SCAN": 531.61, "RPBE": 531.6, "PBEsol": 531.74}], "agreement": {"margin": 0.1, "all methods": {"on_each_member's_sign": {"agree": 5, "disagree": 0}, "on_each_pair's_order": {"agree": 10, "disagree": 0}}, "RPBE against r²SCAN": {"on_each_member's_sign": {"agree": 5, "disagree": 0}, "on_each_pair's_order": {"agree": 10, "disagree": 0}, "mean_difference": -0.034, "mean_absolute_difference_as_percent_of_the_mean_size": 0.0, "mean_absolute_difference_in_changes_between_members_as_percent_of_their_mean_size": 3.9}, "PBEsol against r²SCAN": {"on_each_member's_sign": {"agree": 5, "disagree": 0}, "on_each_pair's_order": {"agree": 10, "disagree": 0}, "mean_difference": 0.086, "mean_absolute_difference_as_percent_of_the_mean_size": 0.0, "mean_absolute_difference_in_changes_between_members_as_percent_of_their_mean_size": 8.3}}}, {"quantity": "shift of the named atom's line from the free molecule's, in eV", "methods_and_checks": ["Plane-wave PAW DFT in VASP 6.6.1, as the difference of total energies with and without a core hole, corrected on a surface for the hole's periodic images. Each functional takes the same structure, which r²SCAN+rVV10 in our DFT code relaxed, mostly from a learned potential's proposal. Each element's binding energies are tied to one measured line, so the functionals' agreement on their size shows little, and it's their changes between members that test them. The runs have a frozen core, and on our test molecules r²SCAN's 2p shifts of Al, Si, P and S were on average 6 to 7% larger than all-electron PySCF's, by up to 0.6 eV, and some metals' were off by as large a share or more. A small shift whose initial- and final-state parts nearly cancel can be off by a larger one. A member with unlike atoms of an element gives the sort that its note names. Unless the quantity names an element, that atom can be of another element from one member to the next, as the one that binds comes first. Outside metals each face has its own zero, its vacuum level, so a change of binding energy between faces includes that of their potentials, and spectra wouldn't show it as it stands. Members can differ in their site and coverage, and their own records have the known errors."], "members": [{"member": "H2O", "note": "1s of O in H2O, bonded to 2 H, and to Si of the surface; counted from free H2O's O bonded to 2 H; its sort is unchecked against measurements", "r²SCAN": -0.5, "RPBE": -0.82, "PBEsol": -0.69}, {"member": "O3", "note": "1s of O in O3, bonded to O, and to Si and Co of the surface; counted from free O3's O bonded to O; its sort is unchecked against measurements", "r²SCAN": -4.63, "RPBE": -4.76, "PBEsol": -4.64}, {"member": "N2O", "note": "1s of O in N2O, bonded to N, and to Si of the surface; counted from free N2O's O bonded to N; its sort is unchecked against measurements", "r²SCAN": -5.16, "RPBE": -5.21, "PBEsol": -5.08}, {"member": "CO2", "note": "1s of O in CO2, bonded to C, and to Si of the surface; counted from free CO2's O bonded to C; its sort is unchecked against measurements", "r²SCAN": -4.54, "RPBE": -4.6, "PBEsol": -4.48}], "agreement": {"margin": 0.1, "all methods": {"on_each_member's_sign": {"agree": 4, "disagree": 0}, "on_each_pair's_order": {"agree": 5, "disagree": 0, "too_close_to_tell": 1}}, "RPBE against r²SCAN": {"on_each_member's_sign": {"agree": 4, "disagree": 0}, "on_each_pair's_order": {"agree": 5, "disagree": 0, "too_close_to_tell": 1}, "mean_difference": -0.14, "mean_absolute_difference_as_percent_of_the_mean_size": 3.8, "mean_absolute_difference_in_changes_between_members_as_percent_of_their_mean_size": 6.3}, "PBEsol against r²SCAN": {"on_each_member's_sign": {"agree": 4, "disagree": 0}, "on_each_pair's_order": {"agree": 5, "disagree": 0, "too_close_to_tell": 1}, "mean_difference": -0.015, "mean_absolute_difference_as_percent_of_the_mean_size": 2.3, "mean_absolute_difference_in_changes_between_members_as_percent_of_their_mean_size": 6.3}}}, {"quantity": "shift from the substrate's own line, of a surface atom that the species has changed, in eV", "methods_and_checks": ["Plane-wave PAW DFT in VASP 6.6.1, as the difference of total energies with and without a core hole, corrected on a surface for the hole's periodic images. Each functional takes the same structure, which r²SCAN+rVV10 in our DFT code relaxed, mostly from a learned potential's proposal. Each element's binding energies are tied to one measured line, so the functionals' agreement on their size shows little, and it's their changes between members that test them. The runs have a frozen core, and on our test molecules r²SCAN's 2p shifts of Al, Si, P and S were on average 6 to 7% larger than all-electron PySCF's, by up to 0.6 eV, and some metals' were off by as large a share or more. A small shift whose initial- and final-state parts nearly cancel can be off by a larger one. A member with unlike atoms of an element gives the sort that its note names. Unless the quantity names an element, that atom can be of another element from one member to the next, as the one that binds comes first. Outside metals each face has its own zero, its vacuum level, so a change of binding energy between faces includes that of their potentials, and spectra wouldn't show it as it stands. Members can differ in their site and coverage, and their own records have the known errors."], "members": [{"member": "H2O", "note": "2p3/2 of surface Si bonded to 3 Co and 3 Si, and to O of the species; its sort is unchecked against measurements", "r²SCAN": 0.17, "RPBE": 0.13, "PBEsol": 0.15}, {"member": "O2", "note": "2p3/2 of surface Si bonded to 3 Co and 3 Si, and to O of the species; its sort is unchecked against measurements", "r²SCAN": -0.02, "RPBE": -0.06, "PBEsol": -0.06}, {"member": "O3", "note": "2p3/2 of surface Si bonded to 3 Co and 2 Si, and to 2 O of the species; its sort is unchecked against measurements", "r²SCAN": 0.97, "RPBE": 0.88, "PBEsol": 0.85}, {"member": "N2O", "note": "2p3/2 of surface Co bonded to 7 Si, and to N of the species; its sort is unchecked against measurements", "r²SCAN": 0.07, "RPBE": 0.05, "PBEsol": 0.06}, {"member": "CO2", "note": "2p3/2 of surface Co bonded to 7 Si, and to C of the species; its sort is unchecked against measurements", "r²SCAN": 0.35, "RPBE": 0.32, "PBEsol": 0.32}], "agreement": {"margin": 0.1, "all methods": {"on_each_member's_sign": {"agree": 3, "disagree": 0, "too_close_to_tell": 2}, "on_each_pair's_order": {"agree": 8, "disagree": 0, "too_close_to_tell": 2}}, "RPBE against r²SCAN": {"on_each_member's_sign": {"agree": 3, "disagree": 0, "too_close_to_tell": 2}, "on_each_pair's_order": {"agree": 8, "disagree": 0, "too_close_to_tell": 2}, "mean_difference": -0.044, "mean_absolute_difference_as_percent_of_the_mean_size": 13.9, "mean_absolute_difference_in_changes_between_members_as_percent_of_their_mean_size": 6.6}, "PBEsol against r²SCAN": {"on_each_member's_sign": {"agree": 3, "disagree": 0, "too_close_to_tell": 2}, "on_each_pair's_order": {"agree": 8, "disagree": 0, "too_close_to_tell": 2}, "mean_difference": -0.044, "mean_absolute_difference_as_percent_of_the_mean_size": 13.9, "mean_absolute_difference_in_changes_between_members_as_percent_of_their_mean_size": 10.6}}}]}